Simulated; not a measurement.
{"formula": "La2Ni2GeAs", "space_group": "P-6m2", "property": "relaxed structure and formation energy", "method": {"name": "r²SCAN", "program": "dft", "known_error": "On alloys and other crystals with few anions or none in our tests, it missed measured formation enthalpies by 0.05 eV per atom and volumes by 1.5% on average. Its competing phases and elements may have used any of our builds. Put on one zero, their energies agreed within 0.13 meV per atom in nine of ten, but about one magnetic run in fifty ended in another state."}, "notes": ["A learned potential took the relaxation's first steps, and DFT finished it. No distortion of lower symmetry was looked for, except any that an order of spins or orbitals brings, so the crystal may be unstable against one.", "The hull is built from a list of measured and predicted phases of these elements, in the same method. Most of those were relaxed by a learned potential and then loosely by DFT, which in a few left the potential's cell as it was.", "In our tests the cohesive energies of 22 transition metals missed by 0.4 eV per atom on average, and a compound carries its elements' errors in proportion.", "The states at the Fermi level are averaged over about 0.1 eV.", "A label such as Ni1 counts that element's sites, in the structure's order.", "Our list of phases has no other structure of this formula, so none was compared."], "structure": {"cell": {"a": 4.15, "c": 8.416}, "sites": [["La", "2g", 0, 0, 0.2503], ["Ni", "1c", "1/3", "2/3", 0], ["Ni", "1f", "2/3", "1/3", 0.5], ["Ge", "1d", "1/3", "2/3", 0.5], ["As", "1e", "2/3", "1/3", 0]], "relaxed_in": "r²SCAN", "before_relaxation": {"source": "a calculated one from the Open Quantum Materials Database", "space_group": "P-6m2", "cell": {"a": 4.177, "c": 8.342}, "sites": [["La", "2g", 0, 0, 0.2483], ["Ni", "1c", "1/3", "2/3", 0], ["Ni", "1f", "2/3", "1/3", 0.5], ["Ge", "1d", "1/3", "2/3", 0.5], ["As", "1e", "2/3", "1/3", 0]]}}, "values": {"formation_energy_eV_per_atom": -0.966, "energy_above_hull_meV_per_atom": 41, "cohesive_energy_eV_per_atom": 4.95, "band_gap_eV": 0.0, "states_at_fermi_level_per_eV_per_atom": 0.5, "unenhanced_sommerfeld_coefficient_mJ_per_K2_per_mol_of_atoms": 1.18, "density_g_per_cm3": 7.18, "volume_Å3_per_atom": 20.92, "magnetic_order": "none", "dimensions_of_bonding": 3, "is_polar": false, "nearest_neighbours_Å": {"Ni–As": 2.4, "Ni–Ge": 2.4, "La–Ni": 3.19}, "neighbours": {"La": "6 Ni at 3.19 Å, 3 Ge at 3.19 Å and 3 As at 3.19 Å", "Ni1": "3 As at 2.40 Å and 6 La at 3.19 Å [NiAs₃ trigonal plane]", "Ni2": "3 Ge at 2.40 Å and 6 La at 3.19 Å", "Ge": "3 Ni at 2.40 Å and 6 La at 3.19 Å", "As": "3 Ni at 2.40 Å and 6 La at 3.19 Å"}, "lowest_mixture_of_other_formulas": [{"formula": "LaAs", "space_group": "Fm-3m", "share_of_atoms": 0.333, "formation_energy_eV_per_atom": -1.838, "structure_is_from": "the Materials Project"}, {"formula": "La2Ni9Ge", "space_group": "Cmmm", "share_of_atoms": 0.25, "formation_energy_eV_per_atom": -0.328, "structure_is_by_analogy": true}, {"formula": "La3Ni4Ge4", "space_group": "Immm", "share_of_atoms": 0.229, "formation_energy_eV_per_atom": -0.739, "structure_is_by_analogy": true}, {"formula": "LaNiGe", "space_group": "I4_1md", "share_of_atoms": 0.188, "formation_energy_eV_per_atom": -0.765, "structure_is_by_analogy": true}], "energy_above_that_mixture_meV_per_atom": 41}, "notes_on_the_results": {"notes": ["Through its 3 As, La shares a face with 1 La, edges with 3 Ni, and corners with 12 La (La–As–La 81 to 136°) and 3 Ni. Through its 3 As, Ni1 shares edges with 6 La, and corners with 6 La and 6 Ni (Ni–As–Ni 120°). That count leaves out Ge.", "The formation energy is relative to double hcp La, ferromagnetic fcc Ni, diamond Ge and black As (not its usual form).", "No lower state came from starting with parallel or opposed spins. The first, coarse run had moments, which died in the relaxation."]}, "run_times": {"relaxation_and_ground_state": ["The learned potential PET-OMat, first guess at the structure, which DFT may not use (6 atoms): 13 s on 4 vCPUs (AMD EPYC).", "r²SCAN single point, 10 runs: from 11 s (6 atoms, 405 k-points, light settings) to 41 s (12 atoms, 243 k-points, spin-polarised, light settings) on 4 vCPUs (AMD EPYC), summing to 3.1 min.", "r²SCAN single point, 2 runs (12 atoms, spin-polarised, light settings): 23 s (250 k-points) and 25 s (300 k-points) on 16 vCPUs (AMD EPYC).", "r²SCAN relaxation, 2 runs (6 atoms, 405 k-points, spin-polarised, 6 steps): 16 to 17 s each on 16 vCPUs (AMD EPYC).", "r²SCAN single point with band energies (6 atoms, 500 k-points, bands at 158 k-points): 23 s on 4 vCPUs (AMD EPYC).", "Together these used 36 vCPU-minutes."]}}